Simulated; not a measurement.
{"step": "Ge• + H₂ → Ge–H + H", "site": "a dangling bond on Ge, backed by two Ge and one Si", "place": "0.5 Å into the Si₀.₂₅Ge₀.₇₅ from interface 2, relaxed Si₀.₂₅Ge₀.₇₅(001) under SiO₂", "stack": "SiO₂ on relaxed Si₀.₂₅Ge₀.₇₅(001)", "series": ["a molecule that passivates one dangling bond and frees an H atom (at H109, a dangling bond on Ge, backed by two Ge and one Si) in a stack of SiO₂ on relaxed Si₀.₂₅Ge₀.₇₅(001), by the molecule", "the step X• + H₂ → X–H + H (X is the site's own atom), at the dangling bonds in a stack of SiO₂ on relaxed Si₀.₂₅Ge₀.₇₅(001)", "X• + H₂ → X–H + H (X is the site's own atom), at the dangling bond that H109 leaves in a stack of SiO₂ on relaxed Si₀.₇₅Ge₀.₂₅(001), and in stacks of the same bonding, by the channel's share of Ge"], "model": "The clean cell has 212 atoms and is 11.2 × 11.2 Å in the plane. It repeats 18 Å of Si₀.₂₅Ge₀.₇₅ and 12 Å of amorphous SiO₂, with no vacuum. In the plane the Si₀.₂₅Ge₀.₇₅ has r²SCAN's lattice constant (a = 5.611 Å). The alloy is ordered, but its atoms that bond to the film's anions are all Si, and those that bear H are Ge. Its band edges are those of a 16-atom cell of another order, which in r²SCAN lay within 0.06 eV (about 10% of the gap) of the mean of six random 64-atom ones. The film is one small, fully bonded network of about 2.2 g/cm³, which stands in for the glass. The channel's atoms with one, two and three bonds to O number 5, 2 and 1 at interface 1, and 4, 3 and 2 at interface 2. The cell has the bonds of a model of SiO₂ on relaxed Si₀.₅Ge₀.₅(001). That is one of 48 networks that were annealed by switching bonds under a model of springs, with four H atoms on chosen sorts of site. The learned potential PET-MAD relaxed the lowest, and r²SCAN chose among eight for a low energy, a clean gap, a small field in the channel and a usual density. The cell was aged until 47 anneals and pushes with PET-MAD proposed nothing that r²SCAN put 0.01 eV lower. r²SCAN then relaxed its atoms and its period. A real interface has many local structures, and this is only one. The alloy's order has two planes of pure Ge and two of half Ge in turn, which a trend with depth will follow.", "method": "Plane-wave PAW DFT in our DFT code, with waves that fade out about a cutoff of 510 eV and end at 561, the one k-point (¼, ¼, ¼) and 0.01 eV of Gaussian smearing. A model of springs sketched routes for this step, with its possible partners and the sides from which they meet. A learned potential followed those, and proposed 3 routes. The meta-GGA r²SCAN took a single point at each one's top, and relaxed the ends of each, with all atoms free in a fixed lattice. It ran a climbing-image nudged elastic band of five inner images on 2 of them, and the one with about the lowest top is given, with a preference for the named bonds and for low ends. The screened hybrid HSE06 then relaxed that route's ends and band again. The values in the double range-separated hybrid HISS and the long-range corrected hybrid LC-ωPBE are single points on HSE06's structures. The values in r²SCAN+rVV10 and the GGA RPBE are single points on r²SCAN's structures. The periodic images of each stage's fitted dipole are removed by this study's own model of layered dielectrics. Every functional's start, top and end were solved with a search for lower electronic states. This is one step at one site of one model, and another mechanism can be lower. The energies have no vibrations, tunnelling or temperature.", "known_errors": "Against 10 measured activation energies of H₂'s reaction with dangling bonds and of the H's loss, with zero-point terms, HSE06 was 0.35 eV off on average (16% of their size). That missed our marks, but beat predicting no change between like cases. The others' mean misses were: HISS 0.36 eV (17%), r²SCAN 0.39 eV (18%). At the Si and Ge of a channel, its barriers counted from H₂ in the gas were on average 0.33 eV too low (21%), and its energies to free an H atom 0.48 eV too high (18%). Some of the measured barriers count from H₂ dissolved in the oxide, which could move that first error by 0.1 eV (6%) either way. Those are all in Si, SiGe, SiC or SiO₂, and no other material's, passivant's or step's energy was checked. In 162 cases drawn at random, a wider search from another seed found a top over 0.1 eV lower in r²SCAN for 11, by up to 1.05 eV (65% of its barrier). In 124 cases, VASP's r²SCAN barrier on the same structures differed by 0.01 eV on average (0.9%). A site alone was relaxed once from the clean stack's structure, with no search for lower forms. ", "notes": ["In HSE06 and r²SCAN the H that is given off ends bonded to Si10, and not as a free atom.", "In r²SCAN another route's start, with the reactants placed otherwise, lies 0.67 eV under this one's, so the barrier from there is that much higher."], "conventions": "The reaction energy is the end's less the start's. Each is this route's own local minimum, with the reactants or the products side by side, and their lowest form can lie well under it. Atoms keep their numbers in the clean stack, but for added ones and the site's own H, which follow those, and z runs across the layers. Each near atom is given in one periodic image, so a bond may cross the cell's edge. An IAO charge is an atom's charge in our DFT code's intrinsic atomic orbitals.", "bonds_in_HSE06": {"broken": ["Si10–Ge19", "H213–H214"], "formed": ["Ge3–H213", "Si10–H214"]}, "barrier_eV": {"HSE06": 0.35, "HISS": 0.48, "LC-ωPBE": 0.63, "r²SCAN": 0.25, "r²SCAN+rVV10": 0.25, "RPBE": 0.21}, "reverse_barrier_eV": {"HSE06": 1.03, "HISS": 1.25, "LC-ωPBE": 1.53, "r²SCAN": 0.92, "r²SCAN+rVV10": 0.91, "RPBE": 0.76}, "reaction_energy_eV": {"HSE06": -0.67, "HISS": -0.77, "LC-ωPBE": -0.9, "r²SCAN": -0.68, "r²SCAN+rVV10": -0.67, "RPBE": -0.54}, "eV over the neutral dangling bond alone and H₂ in the gas": {"start": {"HSE06": 0.7, "HISS": 0.7, "LC-ωPBE": 0.74, "r²SCAN": 0.67, "r²SCAN+rVV10": 0.58, "RPBE": 0.95}, "top": {"HSE06": 1.06, "HISS": 1.18, "LC-ωPBE": 1.38, "r²SCAN": 0.92, "r²SCAN+rVV10": 0.83, "RPBE": 1.16}, "end": {"HSE06": 0.03, "HISS": -0.07, "LC-ωPBE": -0.15, "r²SCAN": 0.0, "r²SCAN+rVV10": -0.09, "RPBE": 0.41}}, "eV over the neutral passivated site alone and a free H atom": {"start": {"HSE06": -0.56, "HISS": -0.47, "LC-ωPBE": -0.35, "r²SCAN": -0.69, "r²SCAN+rVV10": -0.75, "RPBE": -0.57}, "top": {"HSE06": -0.2, "HISS": 0.01, "LC-ωPBE": 0.28, "r²SCAN": -0.45, "r²SCAN+rVV10": -0.51, "RPBE": -0.36}, "end": {"HSE06": -1.23, "HISS": -1.24, "LC-ωPBE": -1.25, "r²SCAN": -1.37, "r²SCAN+rVV10": -1.42, "RPBE": -1.12}}, "reaction_energy_between_the_separated_parts_eV": {"HSE06": 1.26, "HISS": 1.17, "LC-ωPBE": 1.1, "r²SCAN": 1.37, "r²SCAN+rVV10": 1.33, "RPBE": 1.52}, "agreement_of_the_functionals": {"spread_of_the_barrier": "0.42 eV, or 120% of HSE06's barrier", "all_give_the_reaction_energy_one_sign": true}, "paths": {"HSE06": {"distance_along_it_angstrom": [0.0, 0.66, 1.42, 2.01, 2.51, 3.04, 3.51], "uncorrected_energy_eV": [0.0, 0.08, 0.21, 0.35, -0.21, -0.59, -0.67], "lengths_angstrom": {"Ge3–H213": [2.23, 2.11, 2.04, 1.79, 1.55, 1.53, 1.53], "Si10–Ge19": [2.49, 2.52, 2.54, 2.6, 2.8, 3.07, 3.15], "Si10–H214": [2.65, 2.45, 2.24, 1.86, 1.53, 1.5, 1.49], "H213–H214": [0.76, 0.77, 0.78, 0.93, 1.55, 2.11, 2.52]}}, "r²SCAN": {"distance_along_it_angstrom": [0.0, 0.64, 1.29, 1.87, 2.38, 3.21, 3.44], "uncorrected_energy_eV": [0.0, 0.07, 0.17, 0.25, -0.21, -0.67, -0.68], "lengths_angstrom": {"Ge3–H213": [2.2, 2.11, 2.02, 1.82, 1.56, 1.53, 1.53], "Si10–Ge19": [2.49, 2.52, 2.54, 2.6, 2.79, 3.13, 3.15], "Si10–H214": [2.64, 2.45, 2.24, 1.88, 1.54, 1.49, 1.49], "H213–H214": [0.76, 0.77, 0.78, 0.9, 1.5, 2.41, 2.51]}}}, "hydrogen's_vibrations_in_r²SCAN": {"moving_atoms_with_all_others_held": ["H213", "H214"], "harmonic_modes_per_cm": {"start": [419, 437, 490, 584, 617, 3914], "top": [295, 529, 828, 970, 980, 1649], "end": [540, 563, 617, 779, 2085, 2102], "H₂ in the gas": [4437]}, "note": "The top's unstable mode needs atoms that are held here, so it isn't among these, and the top's zero-point term keeps a mode too many.", "zero_point_energy_to_add_eV": {"barrier": {"H": -0.075, "D": -0.053}, "top_over_H₂_in_the_gas": {"H": 0.05, "D": 0.04}, "reverse_barrier": {"H": -0.089, "D": -0.063}, "reaction_energy": {"H": 0.014, "D": 0.01}}}, "rates": {"about": "Estimates as (kT/h) exp(−barrier/kT), with any zero-point term above, and with no entropy or tunnelling. They are for atoms that already lie as at that end, so the supply of a reactant isn't in them. A barrier under 0.15 eV has none, nor has a path with no top between its ends, or an end that is held or that lies over a dip. The isotope ratio is from the harmonic partition functions of the modes above. An error of 0.1 eV is a factor of 18 at 125 °C, and of 6 at 400 °C.", "forward at 125 °C": {"log10_per_second": {"HSE06": 9.4, "HISS": 7.8, "LC-ωPBE": 5.9, "r²SCAN": 10.7, "r²SCAN+rVV10": 10.7}, "spread_in_decades": 4.8, "rate_over_that_with_D_for_every_moving_H": 2.3}, "forward at 400 °C": {"log10_per_second": {"HSE06": 11.1, "HISS": 10.1, "LC-ωPBE": 9.0, "r²SCAN": 11.8, "r²SCAN+rVV10": 11.8}, "spread_in_decades": 2.8, "rate_over_that_with_D_for_every_moving_H": 1.7}, "reverse at 125 °C": {"log10_per_second": {"HSE06": 1.0, "HISS": -1.8, "LC-ωPBE": -5.3, "r²SCAN": 2.4, "r²SCAN+rVV10": 2.5, "RPBE": 4.4}, "spread_in_decades": 9.7, "rate_over_that_with_D_for_every_moving_H": 2.0}, "reverse at 400 °C": {"log10_per_second": {"HSE06": 6.1, "HISS": 4.5, "LC-ωPBE": 2.4, "r²SCAN": 6.9, "r²SCAN+rVV10": 7.0, "RPBE": 8.1}, "spread_in_decades": 5.7, "rate_over_that_with_D_for_every_moving_H": 1.4}}, "electrons_in_HSE06": {"gap of Si₀.₂₅Ge₀.₇₅, eV": 0.83, "start": {"iao_charges": {"H213": 0.03, "H214": -0.02, "Ge3": -0.07}, "hirshfeld_spins": {"Ge3": 0.54}, "localised orbitals over the valence edge of Si₀.₂₅Ge₀.₇₅": [{"eV": 0.66, "spin": "down", "filling": 0.0, "largest_shares": {"Ge3": 0.34, "H213": 0.08, "Ge12": 0.06}}]}, "top": {"iao_charges": {"H213": 0.01, "H214": -0.04, "Ge3": -0.03}, "hirshfeld_spins": {"Ge3": 0.26, "Ge19": 0.12, "H214": 0.09, "Si10": 0.06}, "localised orbitals over the valence edge of Si₀.₂₅Ge₀.₇₅": [{"eV": -0.41, "spin": "up", "filling": 1.0, "largest_shares": {"Ge3": 0.11, "Ge19": 0.09, "H214": 0.07, "H213": 0.05}}, {"eV": 0.4, "spin": "down", "filling": 0.0, "largest_shares": {"Ge3": 0.15, "H214": 0.11, "Ge19": 0.11, "H213": 0.08}}]}, "end": {"iao_charges": {"H213": -0.04, "H214": -0.12, "Ge3": -0.01}, "hirshfeld_spins": {"Ge19": 0.42, "Si10": 0.09, "Ge25": 0.07}, "localised orbitals over the valence edge of Si₀.₂₅Ge₀.₇₅": [{"eV": 0.69, "spin": "down", "filling": 0.0, "largest_shares": {"Ge19": 0.31, "H214": 0.07, "Ge25": 0.06, "Si10": 0.05}}]}}, "ends_in_HSE06": {"start": [{"atom": "H213", "bonds_angstrom": {"H214": 0.761}}, {"atom": "H214", "bonds_angstrom": {"H213": 0.761}}, {"atom": "Ge3", "bonds_angstrom": {"Si108": 2.348, "Ge12": 2.467, "Ge11": 2.48}, "bond_angles_degrees": [99.4, 107.3, 117.6]}], "end": [{"atom": "H213", "bonds_angstrom": {"Ge3": 1.528}}, {"atom": "H214", "bonds_angstrom": {"Si10": 1.493}}, {"atom": "Ge3", "bonds_angstrom": {"H213": 1.528, "Si108": 2.342, "Ge12": 2.447, "Ge11": 2.484}, "bond_angles_degrees": [98.2, 107.6, 108.0, 108.3, 114.8, 118.8]}]}, "near_atoms_in_HSE06_angstrom": {"start": {"H214": [0.75, -0.67, 0.74], "H213": [0.49, -0.86, 0.05], "Si10": [0.14, 1.9, 0.64], "O110": [0.98, 1.43, -0.72], "Ge19": [-1.06, 0.33, 2.15], "Ge3": [-0.99, -2.35, -0.7], "O111": [2.82, -0.41, -0.73], "Ge11": [-2.52, -1.08, 0.79], "Si4": [2.43, 1.03, -1.38], "Si1": [-1.66, 2.99, -0.37], "Si15": [3.29, -1.35, 0.54], "O200": [-2.06, -0.11, -2.99], "Ge20": [1.7, -2.47, 2.12], "Si28": [0.29, -1.1, 3.57], "Ge18": [1.55, 3.11, 2.16], "Ge12": [0.29, -3.91, 0.71], "O191": [2.35, 0.85, -3.01], "O177": [0.21, 0.1, -4.28], "Si108": [-2.57, -3.26, -2.18], "Si136": [-3.62, -0.57, -2.97], "Ge23": [4.43, 0.1, 2.16], "O172": [-3.6, -2.17, -2.82], "O163": [-3.35, -4.17, -1.1], "O211": [-2.15, -4.25, -3.39]}, "top, those over 0.1 Å from the start": {"H214": [0.0, 0.0, 0.0], "H213": [-0.08, -0.76, -0.54], "Si10": [0.19, 1.78, 0.48], "O110": [1.12, 1.75, -0.93], "Ge3": [-0.98, -2.31, -0.6], "O111": [2.66, -0.33, -0.66], "Ge11": [-2.57, -1.12, 0.87], "Si4": [2.52, 1.1, -1.45], "Ge18": [1.52, 3.03, 2.1], "O191": [2.48, 0.84, -3.07], "O163": [-3.25, -4.15, -1.04]}, "end, those over 0.1 Å from the start": {"H214": [0.29, 0.44, 0.62], "H213": [0.08, -1.29, -1.19], "Si10": [0.38, 1.9, 0.29], "O110": [1.21, 1.9, -1.15], "Ge19": [-1.27, 0.25, 2.42], "O111": [2.64, -0.25, -0.68], "Si4": [2.6, 1.14, -1.54], "Si15": [3.2, -1.26, 0.5], "Ge18": [1.53, 3.05, 2.08], "O191": [2.59, 0.83, -3.15], "O177": [0.29, 0.2, -4.23], "Si108": [-2.49, -3.24, -2.12], "O163": [-3.24, -4.15, -1.01]}}, "other_routes_in_r²SCAN": ["Its top lies 0.00 eV over the given one's."], "run_times": ["r²SCAN relaxation in our DFT code (212 atoms): 55 s on 16 vCPUs (AMD EPYC).", "r²SCAN single point with a search for lower states in our DFT code, 5 runs (211 to 213 atoms): 140 to 193 s each on 16 vCPUs (AMD EPYC).", "sketches of the reaction's routes from a model of springs: 3 s on 2 vCPUs (AMD EPYC).", "searches for saddles and their ends with a learned potential, and not DFT (213 atoms): 49 s on one shared H100.", "r²SCAN single point in our DFT code, 3 runs (213 atoms): 74 to 78 s each on 16 vCPUs (AMD EPYC).", "r²SCAN relaxation of a reaction's end in our DFT code, 7 runs (211 to 213 atoms): 109 to 208 s each on 16 vCPUs (AMD EPYC).", "r²SCAN elastic band in our DFT code, 2 runs (213 atoms): 933 to 1,167 s each on 32 vCPUs (AMD EPYC).", "HSE06 relaxation in our DFT code (212 atoms): 328 s on 16 vCPUs (AMD EPYC).", "HSE06 single point with a search for lower states in our DFT code, 5 runs (211 to 213 atoms): 38 to 54 s each on one H200.", "HSE06 relaxation of a reaction's end in our DFT code, 2 runs (211 to 213 atoms): 21 to 26 s each on one H200.", "HSE06 relaxation of a reaction's end in our DFT code (213 atoms): 24 s on one H100.", "HSE06 elastic band in our DFT code (213 atoms): 200 s on one H100.", "HISS single point with a search for lower states in our DFT code, 4 runs (211 to 213 atoms): 65 to 74 s each on one H200.", "HISS single point with a search for lower states in our DFT code (212 atoms): 64 s on one H100.", "RPBE single point with a search for lower states in our DFT code, 5 runs (211 to 213 atoms): 89 to 142 s each on 16 vCPUs (AMD EPYC).", "r²SCAN+rVV10 single point with a search for lower states in our DFT code, 5 runs (211 to 213 atoms): 110 to 230 s each on 16 vCPUs (AMD EPYC).", "LC-ωPBE single point with a search for lower states in our DFT code, 4 runs (211 to 213 atoms): 75 to 113 s each on one H200.", "LC-ωPBE single point with a search for lower states in our DFT code (213 atoms): 93 s on one H100.", "r²SCAN displacements of hydrogen in our DFT code, 3 runs (213 atoms): 741 to 1,003 s each on 16 vCPUs (AMD EPYC)."]}